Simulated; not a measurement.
{"formula": "PtSO4", "space_group": "I222", "property": "effective masses", "method": {"name": "r²SCAN+rVV10 without spin–orbit coupling or phonons, as the bare bands' conductivity masses, averaged over each edge's carriers at 300 K", "program": "The DFT code and BoltzTraP2 26.3.1"}, "notes": ["The layers lie in the ac plane.", "A carrier's mass is the harmonic mean over directions.", "The distance to the next band is the least at one k-point, among the states within 0.1 eV of the edge.", "Spin–orbit coupling on its heavy atoms can change the masses markedly.", "Values are capped at 50 mₑ. A heavier mass is only rough, and the interpolation's noise can make it far too light.", "Coordinates of k are in the reciprocal axes of the conventional cell.", "The remaining notes are on the crystal's structure and ground state.", "In our tests on compounds of Rh, Ir, Pd, Pt or Au with oxygen or a halogen, the gap in r²SCAN+rVV10 was typically 30 to 50% narrower than HSE06's, which may itself be too wide.", "With spin–orbit coupling a gap in r²SCAN+rVV10 is usually too narrow, so it needn't be nearer the real one than the gap without."], "caution": "Some of these results are doubtful; see the notes after them.", "structure": {"cell": {"a": 3.967, "b": 8.239, "c": 9.764}, "sites": [["Pt", "4i", 0, 0, 0.2691], ["S", "2a", 0, 0, 0], ["S", "2d", 0, 0.5, 0], ["O", "8k", 0.2116, 0.0975, 0.9031], ["O", "8k", 0.2125, 0.3893, 0.0849]], "relaxed_in": "r²SCAN+rVV10", "starting_structure": "a calculated one from the Open Quantum Materials Database"}, "values": {"electron_mass_mₑ": 1.6, "electron_masses_by_direction_mₑ": {"along c": 1.0, "along a": 1.1, "along b": 50}, "electron_mass_within_layers_mₑ": 1.1, "electron_density_of_states_mass_mₑ": 3.1, "effective_density_of_conduction_states_at_300_K_per_cm3": 1.4e+20, "conduction_bottom_at": "Γ", "distance_to_the_next_conduction_band_eV": 0.87, "hole_mass_mₑ": 5.1, "hole_masses_by_direction_mₑ": {"along a": 2.0, "along c": 10, "along b": "over 50"}, "hole_mass_within_layers_mₑ": 3.4, "hole_density_of_states_mass_mₑ": 11, "effective_density_of_valence_states_at_300_K_per_cm3": 8.8e+20, "valence_top_at": "zone-boundary point k = (0.5, 0.5, 0)", "distance_to_the_next_valence_band_eV": 0.05}, "ground_state": {"method": "r²SCAN+rVV10", "program": "dft", "energy_above_hull_meV_per_atom": 111, "magnetic_order": "none"}, "notes_on_the_results": {"notes": ["Holes, whose edge lies at the zone-boundary point k = (0.5, 0.5, 0): 2.04 mₑ along a, 10.1 along c and 450 along b, with a harmonic mean of 5.07. Within the layers the mass runs from 2.04 mₑ along a to 10.1 along c, with a harmonic mean of 3.39. Their density-of-states mass, with all bands and valleys, is 10.7 mₑ. At the edge's own wavevector, the next band lies 0.21 eV lower. Among the states within 0.1 eV of the edge, that vertical distance falls to about 0.05 eV.", "The gap of these bands, 2.05 eV, is well under HSE06's with spin–orbit coupling, 3.43, so their edges may be other states than the real ones, or have other shapes.", "The remaining notes are on the crystal's structure and ground state.", "The crystal lies 111 meV per atom above another structure of this formula, one from OQMD in space group P4_2/m."], "on_the_method": {"known_error": "We have no test on bands as narrow as its holes', whose masses depend strongly on the functional, and whose real carriers often hop as small polarons."}}, "run_times": {"this_property": ["r²SCAN+rVV10 single point with band energies, 5 runs (12 atoms, 72 k-points): from 13 s (bands at 212 k-points) to 42 s (bands at 320 k-points) on 16 vCPUs (Intel Xeon), summing to 1.9 min.", "r²SCAN+rVV10 single point with band energies (12 atoms, 72 k-points, bands at 1 k-point): 11 s on 4 vCPUs (Intel Xeon).", "BoltzTraP2, band interpolation and Boltzmann transport (12 atoms, 7 bands, 528 irreducible k-points): 11 s on 4 vCPUs (Intel Xeon).", "Together these used 33 vCPU-minutes."]}}